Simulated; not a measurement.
{"series": "on bare W(110): MoCl₅ loses one Cl after another, the first as it arrives from the gas", "what_changes": "the number of ligands already lost", "about": "These values are gathered from the members' own records, and the series may have further members that aren't given here. A pair of members is compared in the methods that have both. The methods disagree on it if two put it in opposite orders, each by more than any stated margin, and it's otherwise too close to tell if one is within that margin. Signs are counted likewise. A percentage is null where the mean size is within the margin. Agreement between methods doesn't show that they're right.", "quantities": [{"quantity": "the largest rise on the whole way from the reactants to the products, any desorption included, in eV", "methods_and_checks": [{"for": ["0"], "about": "Plane-wave PAW DFT on slabs in the DFT code, with no zero-point terms. A learned potential proposed the structures, r²SCAN+rVV10 converged them, and any other method is a single point on those. This sort of step missed our check against measurements. Against 10 barriers from the gas to the dissociation of H₂, CH₄ and NH₃ on elemental metals, derived from experiments, r²SCAN+rVV10 was off by 0.34 eV on average (55% of their mean size), and too low in 9. Of 24 differences over 0.3 eV between those cases, r²SCAN+rVV10 had the right sign in 24, and was off by 0.26 eV (35%) on average. Most of the references are for a rigid face, where ours relaxes. That of H₂ on Ru is on the way in from the gas, where ours is a later saddle. No precursor was checked. RPBE has no dispersion term, so can put a state that dispersion binds, as it does a large adsorbed molecule, far too high. The methods' agreement is therefore also counted without it."}, {"for": ["1", "2"], "about": "Plane-wave PAW DFT on slabs in the DFT code, with no zero-point terms. A learned potential proposed the structures, r²SCAN+rVV10 converged them, and any other method is a single point on those. This sort of step hasn't been checked against measurements. Where 17 of our saddles' energies from the gas were set against experiments, mostly for small molecules on silicon and metals, r²SCAN+rVV10 was off by 0.38 eV on average (70% of their mean size), and too low in 16. On the same structures the error was 0.30 eV (55%) in rev-vdW-DF2, 0.28 eV (51%) in RPBE. RPBE has no dispersion term, so can put a state that dispersion binds, as it does a large adsorbed molecule, far too high. The methods' agreement is therefore also counted without it."}], "members": [{"member": "0", "note": "No saddle was found.", "r²SCAN+rVV10": 0.0}, {"member": "1", "note": "Its own record lists a doubt.", "r²SCAN+rVV10": 0.09, "rev-vdW-DF2": 0.07, "RPBE": 0.0}, {"member": "2", "note": "Its own record says why its value may be off, so it's left out here."}]}, {"quantity": "the reaction energy, in eV", "methods_and_checks": [{"for": ["0"], "about": "Plane-wave PAW DFT on slabs in the DFT code, with no zero-point terms. A learned potential proposed the structures, r²SCAN+rVV10 converged them, and any other method is a single point on those. This sort of step missed our check against measurements. Against 10 barriers from the gas to the dissociation of H₂, CH₄ and NH₃ on elemental metals, derived from experiments, r²SCAN+rVV10 was off by 0.34 eV on average (55% of their mean size), and too low in 9. Of 24 differences over 0.3 eV between those cases, r²SCAN+rVV10 had the right sign in 24, and was off by 0.26 eV (35%) on average. Most of the references are for a rigid face, where ours relaxes. That of H₂ on Ru is on the way in from the gas, where ours is a later saddle. No precursor was checked. RPBE has no dispersion term, so can put a state that dispersion binds, as it does a large adsorbed molecule, far too high. The methods' agreement is therefore also counted without it."}, {"for": ["1", "2"], "about": "Plane-wave PAW DFT on slabs in the DFT code, with no zero-point terms. A learned potential proposed the structures, r²SCAN+rVV10 converged them, and any other method is a single point on those. This sort of step hasn't been checked against measurements. Where 17 of our saddles' energies from the gas were set against experiments, mostly for small molecules on silicon and metals, r²SCAN+rVV10 was off by 0.38 eV on average (70% of their mean size), and too low in 16. On the same structures the error was 0.30 eV (55%) in rev-vdW-DF2, 0.28 eV (51%) in RPBE. RPBE has no dispersion term, so can put a state that dispersion binds, as it does a large adsorbed molecule, far too high. The methods' agreement is therefore also counted without it."}], "members": [{"member": "0", "r²SCAN+rVV10": -7.8, "rev-vdW-DF2": -7.11, "RPBE": -4.77}, {"member": "1", "note": "Its own record lists a doubt.", "r²SCAN+rVV10": -0.15, "rev-vdW-DF2": -0.12, "RPBE": -0.12}, {"member": "2", "note": "Its own record says why its value may be off, so it's left out here."}], "agreement": {"margin": 0.03, "all methods but RPBE": {"on_each_member's_sign": {"agree": 2, "disagree": 0}, "on_each_pair's_order": {"agree": 1, "disagree": 0}}, "all methods": {"on_each_member's_sign": {"agree": 2, "disagree": 0}, "on_each_pair's_order": {"agree": 1, "disagree": 0}}, "rev-vdW-DF2 against r²SCAN+rVV10": {"on_each_member's_sign": {"agree": 2, "disagree": 0}, "on_each_pair's_order": {"agree": 1, "disagree": 0}, "mean_difference": 0.36, "mean_absolute_difference_as_percent_of_the_mean_size": 9.1, "mean_absolute_difference_in_changes_between_members_as_percent_of_their_mean_size": 8.6}, "RPBE against r²SCAN+rVV10": {"on_each_member's_sign": {"agree": 2, "disagree": 0}, "on_each_pair's_order": {"agree": 1, "disagree": 0}, "mean_difference": 1.53, "mean_absolute_difference_as_percent_of_the_mean_size": 38.5, "mean_absolute_difference_in_changes_between_members_as_percent_of_their_mean_size": 39.2}}}]}